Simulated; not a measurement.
{"formula": "NaSrP", "space_group": "P-62m", "property": "electric field gradients and quadrupole couplings", "method": {"name": "r²SCAN+rVV10", "program": "dft", "known_error": "In our tests on 74 crystals, 83 quadrupole couplings of various elements lay typically 10% from the measured ones, and within 25% four times in five, though small ones can be far off."}, "notes": ["The gradients are for atoms at rest. Vzz is the tensor's principal value of largest size. A coupling is the size of eQVzz/h, for the isotope's tabulated quadrupole moment Q (Stone, IAEA, INDC(NDS)-0833, 2021). A site's number counts its element's sites in the structure's order.", "The remaining notes are on the crystal's structure and ground state.", "The gap in r²SCAN+rVV10 is typically 20 to 30% too narrow, by our tests."], "structure": {"cell": {"a": 7.631, "c": 4.47}, "sites": [["Na", "3f", 0.2417, 0, 0], ["Sr", "3g", 0.5848, 0, 0.5], ["P", "1b", 0, 0, 0.5], ["P", "2c", "1/3", "2/3", 0]], "relaxed_in": "r²SCAN+rVV10", "starting_structure": "a calculated one from the Materials Project"}, "values": {"sites": {"Na": {"Vzz_1e21_V_per_m2": -0.54, "asymmetry": 0.59, "Vzz_axis": "at right angles to c", "isotope": "23Na", "quadrupole_coupling_size_MHz": 1.35, "highest_NQR_line_MHz": 0.714}, "Sr": {"Vzz_1e21_V_per_m2": 6.21, "asymmetry": 0.06, "isotope": "87Sr", "quadrupole_coupling_size_MHz": 45.8, "highest_NQR_line_MHz": 7.64}, "P1": {"Vzz_1e21_V_per_m2": -2.29, "asymmetry": 0.0}, "P2": {"Vzz_1e21_V_per_m2": -0.58, "asymmetry": 0.0}}}, "ground_state": {"method": "r²SCAN+rVV10", "program": "dft", "energy_above_hull_meV_per_atom": 0, "magnetic_order": "none"}, "run_times": {"this_property": ["r²SCAN+rVV10 single point with electric field gradients (9 atoms, 225 k-points): 15 s on 4 vCPUs (AMD EPYC)."]}}